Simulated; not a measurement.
{"formula": "FeCr2O8(NO2)", "space_group": "C2/m", "property": "relaxed structure and formation energy", "method": {"name": "r²SCAN+U+rVV10 (U = 2.5 eV on Fe and 1 eV on Cr)", "program": "dft", "known_error": "On oxides and halides with a U in our tests, it missed measured formation enthalpies by 0.03 eV per atom and volumes by 2% on average. Its competing phases and elements may have used any of our builds. Put on one zero, their energies agreed within 0.13 meV per atom in nine of ten, but about one magnetic run in fifty ended in another state."}, "notes": ["A learned potential took the relaxation's first steps, and DFT finished it. No distortion of lower symmetry was looked for, except any that an order of spins or orbitals brings, so the crystal may be unstable against one.", "The hull is built from a list of measured and predicted phases of these elements, in the same method. Most of those were relaxed by a learned potential and then loosely by DFT, which in a few left the potential's cell as it was.", "The energies of the metals with a U, and of O₂, F₂ and Cl₂, each have a shift that is fitted to measured formation enthalpies.", "A label such as O1 counts that element's sites, in the structure's order.", "The formation energy is relative to Fe's fitted energy, Cr's fitted energy, N₂ molecules and O₂'s fitted energy.", "Our list of phases has no other structure of this formula, so none was compared.", "Its gap is called direct or indirect in the zone of the magnetic cell, which is twice as large as the crystal's primitive cell and folds its bands.", "In our tests on oxides, the gap in r²SCAN with a U missed measured ones by 0.5 eV on average, and was about as often too wide as too narrow.", "r²SCAN+U+rVV10 can choose the wrong magnetic order, or give one to a crystal that really has none."], "caution": "Some of these results are doubtful; see the notes after them.", "structure": {"cell": {"a": 8.475, "b": 5.535, "c": 7.637, "beta": 104.39}, "sites": [["Fe", "2a", 0, 0, 0], ["Cr", "4i", 0.4046, 0, 0.2003], ["N", "2c", 0, 0, 0.5], ["O", "4i", 0.1343, 0, 0.5611], ["O", "4i", 0.2415, 0, 0.0313], ["O", "4i", 0.3497, 0, 0.3843], ["O", "8j", -0.0145, 0.2513, 0.8085]], "relaxed_in": "r²SCAN+U+rVV10 (U = 2.5 eV on Fe and 1 eV on Cr)", "before_relaxation": {"source": "a calculated one from the Alexandria database", "space_group": "C2/m", "cell": {"a": 9.117, "b": 5.583, "c": 7.939, "beta": 100.72}, "sites": [["Fe", "2a", 0, 0, 0], ["Cr", "4i", 0.3866, 0, 0.201], ["N", "2c", 0, 0, 0.5], ["O", "4i", 0.127, 0, 0.5392], ["O", "4i", 0.2269, 0, 0.0604], ["O", "4i", 0.3508, 0, 0.3931], ["O", "8j", 0.0129, 0.2505, 0.8214]]}}, "values": {"formation_energy_eV_per_atom": -1.201, "energy_above_hull_meV_per_atom": 65, "band_gap_eV": 2.11, "gap_is_direct": false, "least_direct_gap_eV": 2.14, "density_g_per_cm3": 3.19, "volume_Å3_per_atom": 12.39, "magnetic_order": "antiferromagnetic", "kind_of_order_is_decided_in_this_method": true, "net_moment_μB_per_formula_unit": 0.0, "dimensions_of_bonding": 2, "is_polar": false, "nearest_neighbours_Å": {"N–O": 1.12, "Cr–O": 1.59, "Fe–O": 2.0}, "neighbours": {"Fe": "6 O at 2.00 Å [FeO₆ octahedron]", "Cr": "4 O (1 at 1.59, 1 at 1.64 and 2 at 1.67 Å) [CrO₄ tetrahedron]", "N": "2 O at 1.12 Å (180° apart)", "O1": "1 N at 1.12 Å", "O2 and O4": "1 Cr at 1.64 to 1.67 Å and 1 Fe at 2.00 Å (Cr–O–Fe 132 to 137°)", "O3": "1 Cr at 1.59 Å"}, "shortest_distances_of_other_pairs_Å": {"Fe–Cr": 3.36, "Cr–Cr": 3.8}, "lowest_mixture_of_other_formulas": [{"formula": "CrO2", "space_group": "P4_2/mnm", "share_of_atoms": 0.429, "formation_energy_eV_per_atom": -2.087, "structure_is_from": "the Materials Project"}, {"formula": "Fe(NO2)(NO3)4", "space_group": "C2", "share_of_atoms": 0.286, "formation_energy_eV_per_atom": -0.443, "structure_is_from": "OQMD"}, {"formula": "Fe2O3", "space_group": "R-3c", "share_of_atoms": 0.143, "formation_energy_eV_per_atom": -1.715, "structure_is_from": "the Materials Project"}, {"formula": "O2", "share_of_atoms": 0.143}], "energy_above_that_mixture_meV_per_atom": 65}, "notes_on_the_results": {"notes": ["In a separate calculation of its elastic constants at 0 K, a strain lowered the structure's energy, so it came out mechanically unstable. These values are for it undistorted.", "Through its 6 O, Fe shares corners with 6 Cr. Through its 4 O, Cr shares corners with 3 Fe. That count leaves out N.", "The strongest bonds, judged by their lengths, form layers and separate NO₂ groups, and the shortest contact between those is O–O at 2.53 Å.", "Occupations of the d shells' natural orbitals, out of 1 for each spin, with U = 1 eV on Cr and 2.5 eV on Fe: Fe, majority 0.99 × 3, 0.98 × 2 and minority 0.25, 0.24, 0.10, 0.09, 0.08; Cr, majority 0.45, 0.44, 0.43 × 3 and minority 0.45, 0.44 × 2, 0.43, 0.40."]}, "run_times": {"relaxation_and_ground_state": ["The learned potential PET-OMat, first guess at the structure, which DFT may not use (14 atoms): 15 s on 4 vCPUs (AMD EPYC).", "r²SCAN+U+rVV10 single point, 7 runs (14 atoms): from 10 s (48 k-points, light settings) to 17 s (63 k-points, spin-polarised) on 4 vCPUs (AMD EPYC), summing to 95 s.", "r²SCAN+U+rVV10 single point, 11 runs (spin-polarised, light settings): from 7 s (28 atoms, 24 k-points) to 14 s (28 atoms, 72 k-points) on 16 vCPUs (AMD EPYC), summing to 2.0 min.", "r²SCAN+U+rVV10 relaxation, 6 runs (spin-polarised): from 6 s (14 atoms, 48 k-points, 2 steps) to 36 s (28 atoms, 120 k-points, 6 steps) on 16 vCPUs (AMD EPYC), summing to 1.9 min.", "r²SCAN+U+rVV10 single point with band energies, 2 runs (28 atoms, 120 k-points, spin-polarised): 17 s (bands at 19 k-points) and 35 s (bands at 85 k-points) on 16 vCPUs (AMD EPYC).", "Together these used 85 vCPU-minutes."]}}